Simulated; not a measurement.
{"formula": "Sc3Ta2WC6", "space_group": "C2/m", "property": "plasma frequency and Fermi velocity", "method": {"name": "r²SCAN", "program": "The DFT code and BoltzTraP2 26.3.1", "known_error": "In our tests on 28 metals, its plasma frequencies missed the measured ones by 13% in the median and were mostly too high, most of all in the magnets Fe and FeSn, at 1.7 and 2.6 times the measured."}, "notes": ["BoltzTraP2 interpolated the bands from 424 irreducible k-points. The sums over the Fermi surface are at 300 K, without spin–orbit coupling. The plasma frequency is Drude's, unscreened. All electrons are taken to have one mean free path λ, which isn't calculated. Correlations that make electrons heavier are left out."], "values": {"plasma_frequency_eV": 4.34, "rms_fermi_velocity_1e5_m_per_s": 6.66, "resistivity_times_mean_free_path_1e-16_ohm_m2": 17.7, "lowest_plasma_frequency_eV": 4.16, "highest_plasma_frequency_eV": 4.5, "resistivity_times_mean_free_path_along_best_axis_1e-16_ohm_m2": 16.4, "resistivity_times_mean_free_path_along_worst_axis_1e-16_ohm_m2": 19.3}, "structure": {"cell": {"a": 5.488, "b": 9.504, "c": 5.589, "beta": 109.1}, "sites": [["Sc", "2a", 0, 0, 0], ["Sc", "4g", 0, 0.3331, 0], ["Ta", "4h", 0, 0.1665, 0.5], ["W", "2d", 0, 0.5, 0.5], ["C", "4i", 0.248, 0, 0.7328], ["C", "8j", 0.2424, 0.3351, 0.7326]], "relaxed_in": "r²SCAN", "starting_structure": "a calculated one from the Alexandria database"}, "ground_state": {"method": "r²SCAN", "program": "dft", "energy_above_hull_meV_per_atom": 0, "magnetic_order": "none"}, "notes_on_the_results": {"notes": ["The plasma frequency is 4.50 eV at 11° from a, 4.34 along b and 4.16 at 11° from the normal to the ab plane, with a root mean square of 4.34. On their own k-mesh, these sums have 0.19 states per eV and atom at the Fermi level.", "The resistivity times λ is 16.4 × 10⁻¹⁶ Ω m² at 12° from a, 17.6 along b and 19.3 at 12° from the normal to the ab plane, with a harmonic mean of 17.7."]}, "run_times": {"this_property": ["r²SCAN single point with band energies, 3 runs (12 atoms, 288 k-points): from 10 s (bands at 159 k-points) to 15 s (bands at 320 k-points) on 16 vCPUs (AMD EPYC), summing to 36 s.", "BoltzTraP2, band interpolation and Boltzmann transport, 2 runs (12 atoms, 6 bands): 5 s (159 irreducible k-points) and 5 s (424 irreducible k-points) on 4 vCPUs (AMD EPYC).", "Together these used 10 vCPU-minutes."]}}